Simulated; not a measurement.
{"formula": "OsSe2Cl12", "space_group": "Fdd2", "property": "Mössbauer parameters", "of": {"nucleus": "189Os"}, "method": {"name": "r²SCAN+rVV10", "program": "dft", "known_error": "These runs use the DFT code's usual PAW data, as the ground state did."}, "notes": ["The parameters are for atoms at rest. Velocities are for the γ ray of 36.2 keV. The coupling is eQVzz, for the ground level's tabulated quadrupole moment Q of +860 mb (Stone, IAEA, INDC(NDS)-0833, 2021).", "The hyperfine field rests on the calculated magnetic order, leaves out its orbital and dipolar parts, which can be as large, and isn't given as a value. It has hardly been tested at this nucleus, and may be several times off.", "The isomer shift is against a source of ¹⁸⁹Ir, from the density at the nucleus by a straight line that is fitted to the measured shifts of 5 sites. So few sites, none of them in an alloy, make the known error itself unsure, and three of them are complex ions, which we calculated in salts of our own choice. We haven't compared this nucleus's calculated couplings with measured ones.", "Spin–orbit coupling is left out, which can move the gradients at and beside Os. In our tests it moved some heavy elements' by next to nothing, and Bi's in Bi₂Se₃ by over half.", "The gradients are those of the magnetic state, whose order, uneven filling of the orbitals or slight distortion can give a site a gradient or an asymmetry that the structure's symmetry forbids.", "The gradient at Os depends on how its open d shell is filled, which spin–orbit coupling, left out here, can change. In our tests on four salts of Fe with nearly degenerate d orbitals, the splittings were mostly 1.6 to 3 times too large.", "The remaining notes are on the crystal's structure and ground state.", "Only estimates put some other structures of this formula higher, so one may still be lower. They rest on stored DFT results in the DFT code's r²SCAN+D3, shifted by a fit to the scale of the DFT code's r²SCAN+rVV10. Only the shift depends on structures that a learned potential relaxed.", "Without a U, the gap in r²SCAN+rVV10 of a compound with moments on an open d shell can be several times too narrow.", "The magnetic orders were compared without spin–orbit coupling, which is strong on Os, and can change which is lowest.", "r²SCAN+rVV10 can choose the wrong magnetic order, or give one to a crystal that really has none."], "values": {"sites": {"Os": {"isomer_shift_mm_per_s": 0.9, "quadrupole_coupling_mm_per_s": 23.18, "Vzz_1e21_V_per_m2": 32.5, "asymmetry": 0.62, "Vzz_axis": "along c", "contact_hyperfine_field_T": null}}}, "structure": {"cell": {"a": 11.459, "b": 12.458, "c": 21.065}, "sites": [["Os", "8a", 0, 0, 0], ["Se", "16b", 0.0085, 0.2212, 0.5829], ["Cl", "16b", 0.1165, 0.165, 0.5038], ["Cl", "16b", 0.1177, 0.4257, 0.5791], ["Cl", "16b", 0.1174, 0.1542, 0.0001], ["Cl", "16b", 0.1177, 0.42, 0.4238], ["Cl", "16b", 0.1231, 0.1606, 0.6591], ["Cl", "16b", 0.1214, 0.4063, 0.0792]], "relaxed_in": "r²SCAN+rVV10", "starting_structure": "a calculated one from the Materials Project"}, "ground_state": {"method": "r²SCAN+rVV10", "program": "dft", "energy_above_hull_meV_per_atom": 0, "magnetic_order": "antiferromagnetic"}, "notes_on_the_results": {"notes": ["At Os the calculation gives a contact hyperfine field of size 51.6 T.", "By Löwdin's projections in the DFT code, Os's d orbitals hold 6.36 electrons, and dxy + dx²−y² − (dxz + dyz)/2 − dz² is +0.53, with z along the axis of Vzz. These counts move charge from anions to cations, so they compare only between sites with like neighbours, and to about 0.03 electron. A positive imbalance makes Vzz more positive, but uneven p orbitals, which aren't counted, often outweigh it."]}, "run_times": {"this_property": ["r²SCAN+rVV10 single point with electric field gradients (30 atoms, 63 k-points, spin-polarised): 4.5 min on 4 vCPUs (Intel Xeon).", "r²SCAN+rVV10 single point (30 atoms, 63 k-points, spin-polarised): 2.8 min on 16 vCPUs (AMD EPYC).", "Together these used 63 vCPU-minutes."]}}